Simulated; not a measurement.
{"formula": "Cr2RhIr", "space_group": "I4/mmm", "property": "magnetic ground state among collinear orders", "method": {"name": "r²SCAN", "program": "dft", "known_error": "On metals of V to Ni other than oxides and halides in our tests, it told rightly whether a magnet has a net moment or is an antiferromagnet in 82 of 96, made strong magnets' net moments 14% too large on average, and gave moments to 13 of 22 that have no magnetic order. Its competing phases and elements may have used any of our builds. Put on one zero, their energies agreed within 0.13 meV per atom in nine of ten, but about one magnetic run in fifty ended in another state."}, "notes": ["The moments are spins alone, and a site's is that within a sphere whose radius is about 0.4 of its atom's shortest bond.", "The values with spin–orbit coupling rest on a further run, with no atom moved and the spins started along c. All the others leave it out.", "r²SCAN puts the magnetic metals Cr, Fe and Co too low in energy beside many of their compounds, so one that has been made can seem unstable, most of all where that element is among its competing phases.", "Plain r²SCAN's moments in the antiferromagnetic metals that we tested were about right where the measured ones are large, but 1 to 2 μB too high where those are about 2 μB or less. Plain r²SCAN also gives moments, small or large, to many metals that have no magnetic order.", "r²SCAN's large moments on Cr made several metals' volumes over 5% too large in our tests."], "caution": "Some of these results are doubtful; see the notes after them.", "structure": {"cell": {"a": 3.85, "c": 7.34}, "sites": [["Cr", "4d", 0, 0.5, 0.25], ["Rh", "2a", 0, 0, 0], ["Ir", "2b", 0, 0, 0.5]], "relaxed_in": "r²SCAN", "starting_structure": "a calculated one from the Alexandria database"}, "values": {"magnetic_order": "antiferromagnetic", "kind_of_order_is_decided_in_this_method": true, "net_moment_μB_per_formula_unit": 0.0, "site_moments_μB": {"Cr": [2.78, -2.78]}, "with_spin_orbit": {"sizes_of_spin_moments_μB": {"Cr": 2.75}}, "without_it_on_the_same_k_points": {"sizes_of_spin_moments_μB": {"Cr": 2.77}}, "list_of_orders": [{"order": "the ground state's order (spins opposed in all of the Cr–Cr pairs at 2.72 Å and none at 3.67 Å)", "energy_meV_per_magnetic_atom": -290}, {"order": "spins opposed in half of the Cr–Cr pairs at 2.72 Å and all at 3.67 Å", "energy_meV_per_magnetic_atom": -214}, {"order": "spins opposed in all of the Cr–Cr pairs at 2.72 Å and all at 3.67 Å", "energy_meV_per_magnetic_atom": -183}, {"order": "spins opposed in half of the Cr–Cr pairs at 2.72 Å and none at 3.67 Å", "energy_meV_per_magnetic_atom": -54}, {"order": "parallel spins", "energy_meV_per_magnetic_atom": 0}]}, "ground_state": {"method": "r²SCAN", "program": "dft", "energy_above_hull_meV_per_atom": 8}, "notes_on_the_results": {"notes": ["By their coarse meshes of k-points, the list's energies can be several meV off.", "Spins are opposed in all of the Cr–Cr pairs at 2.72 Å and in none at 3.67 Å. The spins form alternating (100) layers, 1.9 Å apart.", "This is the lowest state found from 15 collinear starts. The list's distances and energies, per Cr, are from rougher runs with fewer k-points, on one structure close to the final one. With the two compared states relaxed and with the full k-points, this state lies 237 meV per Cr below parallel spins. The list leaves out further states, from −25 up."]}}